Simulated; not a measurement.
{"formula": "SbF5", "space_group": "C2/c", "property": "band gap", "method": {"name": "HSE06, without phonons or spin–orbit coupling, but for the values that name the coupling", "program": "dft"}, "notes": ["The change that spin–orbit coupling makes to the gap is from HSE06 made self-consistent with it.", "Coordinates of k are in the reciprocal axes of the conventional cell."], "caution": "The crystal's structure or ground state is in some doubt; see the notes after the results.", "structure": {"cell": {"a": 9.496, "b": 4.89, "c": 7.557, "beta": 113.87}, "sites": [["Sb", "4a", 0, 0, 0], ["F", "4e", 0, 0.1543, 0.25], ["F", "8f", 0.0925, 0.314, 0.959], ["F", "8f", 0.1924, 0.1523, 0.6382]], "relaxed_in": "r²SCAN+rVV10", "starting_structure": "a calculated one from the Materials Project"}, "values": {"band_gap_eV": 6.31, "gap_type": "indirect", "valence_top_at": "zone-boundary point k = (0.5, 0.5, 0)", "conduction_bottom_at": "Γ", "least_direct_gap_eV": 6.44, "least_direct_gap_at": "Γ", "band_gap_with_spin_orbit_eV": 6.31, "least_direct_gap_with_spin_orbit_eV": 6.45}, "ground_state": {"method": "r²SCAN+rVV10", "program": "dft", "energy_above_hull_meV_per_atom": 0, "band_gap_eV": 4.79, "band_gap_with_spin_orbit_eV": 4.79, "magnetic_order": "none"}, "notes_on_the_results": {"notes": ["The remaining notes are on the crystal's structure and ground state.", "The crystal's relaxation moved far from the starting structure."], "on_the_method": {"known_error": "In our tests on 19 halides to which it gave over 6 eV, HSE06 was 2 eV narrower than the measured gap on average."}}, "run_times": {"this_property": ["HSE06 single point with band energies, 2 runs (12 atoms, 30 k-points): 12 s (bands at 4 k-points) and 12 s (bands at 1 k-point) on 16 vCPUs.", "HSE06+SOC single point with band energies (12 atoms, 30 k-points, bands at 1 k-point): 2.0 min on 16 vCPUs (Intel Xeon).", "Together these used 38 vCPU-minutes."]}}